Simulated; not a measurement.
{"capacitor": "A film of wurtzite Al₀.₇₅Sc₀.₂₅N (0001), 8 cation planes thick, at the polar bulk's lattice, between Zr-ended ZrN(111) electrodes", "model": "It's a periodic stack at 0 K, which starts as one domain with abrupt, coherent interfaces, though the search may move their outermost anions. One slab of the electrode joins the film's top to the next image's bottom, which shorts the capacitor. The cell's area is 35.9 Å², each plane has 4 of the film's cations, and the electrodes are strained onto it. The alloy is one ordered arrangement, with the same composition in every layer, and its rarer cations in zigzag chains of neighbours across the film, so its gap can differ from a random alloy's. Unless a change is named, the film starts stoichiometric, in whole bilayers. Polarisation is counted from the flat, layered form's, so it points to the metal-polar face.", "method": "Plane-wave PAW DFT in VASP 6.6.1 at 520 eV, with 4 irreducible k-points, Gaussian smearing of 0.15 eV and no spin. For each face the learned potential PET-MAD proposed structures, from a basin-hopping search of the registry and the outermost atoms' places, at one orientation of the electrode. Where it found several low ones, they were ranked by three DFT steps each, in a film of 6 cation planes whose middle was held as in the bulk. The whole stack's atoms and its third cell vector were then relaxed in r²SCAN+rVV10, with PET-MAD proposing the steps. Every other method is a single point on that structure. A barrier is the distance from the Fermi level to the film's band edge, extrapolated to its outermost cations along the straight line of the electrostatic potential at its middle's atoms, whose slope is the field. In a polar (001) fluorite that line is fitted with a tail from each face, which falls to 31% a plane, so its field is the one that the middle would have without the faces' distortions. r²SCAN+rVV10's edges are those of a crystal that repeats the film's middle, on a Γ-centred mesh and without spin–orbit coupling. Each other method's edges are those, moved by its difference from r²SCAN+rVV10 in the bulk. r²SCAN+rVV10, PBEsol, LDA and RPBE, whose gaps are too small, are each self-consistent in the whole stack, as is TASK, whose gap is wider. The values with HSE06's edges keep r²SCAN+rVV10's potential and Fermi level in the stack. The polarisation is the Berry phase of the crystal that repeats the middle, and the displacement field adds the electrons' response to the film's field, by PBEsol's optical permittivity. A layer's offset is null where it lacks a fifth or more of the bulk's anions. A contact is a pair within 1.2 times the sum of its covalent radii, and isn't a bond where anions lie between two metals.", "known_errors": "These ideal interfaces miss our marks against measured ones, which are rough, oxidised and full of defects. Our 52 barriers with HSE06's edges are a mean of 0.6 eV (28%) off, counting three that we couldn't calculate as wholly wrong, and their changes between electrodes 0.47 eV (94%), with 71% of signs right. In GaN the Fermi level always came out too near the valence band, by up to 1.2 eV. In our own tests, HSE06 in the whole stack differed from its edges alone by a mean of 0.15 eV, and by up to 0.7 (25%). An electrode twice as thick moved two stacks' barriers by up to 0.07 eV (3%), and Quantum ESPRESSO matched VASP's PBEsol barriers to a mean of 0.01 eV (under 1%). The barriers' changes on switching also miss our mark. Eight are a mean of 0.7 eV (130%) from measured ones, which is worse than guessing no change. SrRuO₃'s screening length on BaTiO₃ is 2.1 and 3.4 times two measured ones. An electrode twice as thick moved two stacks' changes by 0.05 eV (14 and 10%). Faces of nearly the same energy can have very different barriers, and the search can miss a lower one. Between HfO₂, Hf₀.₅Zr₀.₅O₂ and ZrO₂ on one electrode, beyond the usual shift between those films, 30% of the barriers differed by over 0.25 eV (14% of their mean), and the worst by 2.5 eV, which can reverse the change on switching. So such a difference may come from the face that was found, and not from the film or electrode.", "numerical_checks": "The relaxation took 5 DFT points, and left a largest force of 0.027 eV/Å. A single point with spin ended with no moment over 0.05 µB. A finer k-mesh moves PBEsol's barriers by up to 0.022 eV (0.6% of its gap), and the voltage across the film from 1.042 to 1.065 V (by 2%).", "doubts": ["Some of these results are doubtful; see the notes after them."], "the_film's_bulk": {"lattice": "stress-free", "atoms_in_its_cell": 16, "that_cell's_r²SCAN+rVV10_edges_A": [6.427, 6.459, 4.997], "angles_deg": [90.0, 90.0, 120.2], "gaps_eV": {"r²SCAN+rVV10": 4.12, "PBEsol": 3.58, "LDA": 3.53, "RPBE": 3.74, "TASK": 4.78, "HSE06": 5.05}, "the_polar_phase's_r²SCAN+rVV10_polarisation_across_the_film_uC_per_cm2": 117.3, "its_PBEsol_optical_permittivity": 5.38}, "the_electrodes": {"crystal": "rock-salt ZrN", "face": "Zr-ended ZrN(111)", "r²SCAN+rVV10_bulk_a_b_c_A": [4.577, 4.577, 4.577], "principal_strains_to_fit_the_film_percent": [-0.2, -0.9], "atomic_planes": 7, "atoms_in_its_first_plane": {"Zr": 4}}, "on_switching": {"about": "The downward state is the upward one inverted. Each polarity has its own lowest interfaces, so these include any change in their bonding or registry, which a real electrode may not follow. The effective screening length is ε₀ times the barrier's change over the displacement field's, and is negative where that bonding outweighs the imperfect screening.", "either_electrode": {"electron_barrier_with_the_polarisation_pointing_away_less_towards_it_eV": {"r²SCAN+rVV10": -1.21, "PBEsol": -1.04, "LDA": -1.03, "RPBE": -1.09, "TASK": -1.39, "the_methods_agree_in_sign": "yes", "PBEsol_on_a_finer_k-mesh": -1.07}, "r²SCAN+rVV10_effective_screening_length_A": -0.043}}, "polarised_upwards": {"outcome": "It stays polar, with 104% of the bulk's polarisation across its middle.", "between_the_outermost_cation_planes_A": 17.56, "barriers_at_the_bottom_and_top_eV": {"HSE06's edges on r²SCAN+rVV10's line-up": {"for_electrons": [0.59, 1.8], "for_holes": [4.57, 3.36]}, "r²SCAN+rVV10": {"for_electrons": [0.26, 1.47], "for_holes": [3.98, 2.77]}, "PBEsol": {"for_electrons": [0.17, 1.21], "for_holes": [3.52, 2.48]}, "LDA": {"for_electrons": [0.13, 1.16], "for_holes": [3.52, 2.48]}, "RPBE": {"for_electrons": [0.23, 1.32], "for_holes": [3.61, 2.53]}, "TASK": {"for_electrons": [0.38, 1.77], "for_holes": [4.51, 3.13]}, "PBEsol_on_a_finer_k-mesh": {"for_electrons": [0.17, 1.24], "for_holes": [3.52, 2.46]}}, "upward_field_in_the_film_MV_per_cm": {"r²SCAN+rVV10": 6.9, "PBEsol": 5.9, "LDA": 5.9, "RPBE": 6.2, "TASK": 7.9}, "r²SCAN+rVV10_in_the_middle": {"upward_polarisation_of_its_structure_at_no_field_uC_per_cm2": 121.7, "upward_displacement_field_uC_per_cm2": 125.0, "strain_across_the_film_percent": 0.5}, "r²SCAN+rVV10_cation_planes_from_the_bottom": {"height_A": [0.0, 2.52, 5.02, 7.53, 10.04, 12.56, 15.07, 17.56], "cations'_offset_above_their_layer's_anions_A": [0.69, 0.58, 0.57, 0.57, 0.58, 0.58, 0.57, 0.56], "that_offset_in_the_bulk_A": [0.55, 0.55, 0.55, 0.55, 0.55, 0.55, 0.55, 0.55], "states_at_the_Fermi_level_per_eV_and_cation": [0.087, 0.012, 0.0021, 0.00026, 0.00016, 0.00093, 0.0054, 0.03], "cations'_mean_Bader_charge_e": [2.2, 2.26, 2.26, 2.27, 2.27, 2.27, 2.26, 1.49]}, "r²SCAN+rVV10_interfaces": {"bottom": {"outermost_cations_to_the_electrode's_first_plane_A": 2.35, "that_plane's_buckling_A": 0.01, "outermost_non-metals'_heights_beyond_those_cations_A": {"N": [0.64, 0.65, 0.72, 0.73]}, "contacts_from_the_film_to_the_electrode": [{"pair": "N–Zr", "per_nm2": 33.4, "shortest_and_mean_A": [2.38, 2.49]}, {"pair": "Al–Zr", "per_nm2": 25.1, "shortest_and_mean_A": [2.96, 2.97]}, {"pair": "Sc–Zr", "per_nm2": 8.4, "shortest_and_mean_A": [3.03, 3.06]}], "Bader_charge_of_the_electrode's_nearer_half_e_per_nm2": 7.07, "outermost_non-metals'_mean_Bader_charges_e": {"N": -2.27}, "search": "PET-MAD relaxed 192 structures, and DFT tried 2. In J/m² over the chosen one they had 0.00, 0.43 in r²SCAN+rVV10, roughly, and 0.00, 0.31 on PET-MAD."}, "top": {"outermost_cations_to_the_electrode's_first_plane_A": 2.46, "that_plane's_buckling_A": 0.09, "outermost_non-metals'_heights_beyond_those_cations_A": {"N": [-0.63, -0.63, -0.59, -0.39]}, "contacts_from_the_film_to_the_electrode": [{"pair": "N–Zr", "per_nm2": 2.8, "shortest_and_mean_A": [2.8, 2.8]}, {"pair": "Al–Zr", "per_nm2": 25.1, "shortest_and_mean_A": [3.0, 3.04]}, {"pair": "Sc–Zr", "per_nm2": 8.4, "shortest_and_mean_A": [3.21, 3.23]}], "Bader_charge_of_the_electrode's_nearer_half_e_per_nm2": 2.8, "outermost_non-metals'_mean_Bader_charges_e": {"N": -2.28}, "search": "PET-MAD relaxed 192 structures, and DFT tried 2. In J/m² over the chosen one they had 0.00, 0.05 in r²SCAN+rVV10, roughly, and 0.00, 0.21 on PET-MAD."}}, "r²SCAN+rVV10_structure": {"formula": "Sc8N44Al24Zr16", "cell_A": [[6.427, 0.0, 0.0], [-3.246, 5.584, 0.0], [-1.574, 0.963, 30.345]], "only_these_atoms_are_printed": "those from 0.7 Å inside the outermost cations' planes to 3.7 Å outside", "atoms_x_y_z_A": "N 3.19 3.73 -3.69; N 4.82 0.92 -3.69; N 1.59 0.92 -3.68; N -0.02 3.72 -3.67; Zr -1.63 4.65 -2.35; Zr 1.58 4.65 -2.35; Zr -0.01 1.86 -2.35; Zr 3.21 1.86 -2.34; N 4.73 1.00 -0.73; N 3.21 3.61 -0.72; N -0.02 3.72 -0.65; N 1.70 0.98 -0.64; Al -0.01 5.58 -0.03; Al 1.61 2.81 -0.03; Al 4.80 2.79 -0.01; Sc 3.15 5.57 0.08; N 0.13 5.52 16.93; N 1.62 2.97 16.93; N -1.60 2.81 16.97; N 3.11 5.55 17.17; Sc 1.68 0.98 17.40; Al 0.02 3.75 17.59; Al 4.81 0.96 17.63; Al 3.21 3.72 17.63; Zr 0.02 0.01 19.97; Zr -1.60 2.81 20.01; Zr 3.24 0.01 20.06; Zr 1.61 2.82 20.06"}}, "notes_on_the_results": {"doubts": ["In this stack, in r²SCAN+rVV10 a band edge at a face is within 0.3 eV of the Fermi level or past it, so carriers may spill into the film and screen it more than they would with the true gap."]}, "run_times": ["r²SCAN+rVV10 relaxation of the film's bulk crystal in VASP (16 atoms): 2,029 s on 32 vCPUs (AMD EPYC).", "r²SCAN+rVV10, PBEsol, LDA, RPBE, TASK band edges of the film's bulk crystal in VASP (16 atoms): 119 s on 32 vCPUs (AMD EPYC).", "HSE06 band edges of the film's bulk crystal in VASP (16 atoms): 1,373 s on 32 vCPUs (AMD EPYC).", "r²SCAN+rVV10 Berry phases and PBEsol optical permittivity of the film's bulk crystal in VASP (16 atoms): 1,141 s on 32 vCPUs (AMD EPYC).", "r²SCAN+rVV10 relaxation of an electrode's bulk crystal in VASP (8 atoms): 993 s on 16 vCPUs (AMD EPYC).", "search for an interface's structure with the learned potential PET-MAD, 2 runs (60 atoms): 163 to 260 s each on 32 vCPUs (AMD EPYC, Intel Xeon).", "first relaxation of a capacitor with the learned potential PET-MAD, 4 runs (76 to 92 atoms): 17 to 24 s each on 8 vCPUs (AMD EPYC).", "r²SCAN+rVV10 relaxation of a capacitor in VASP, with steps from PET-MAD, 4 runs (76 to 92 atoms): 749 to 1,209 s each on 32 vCPUs (AMD EPYC).", "r²SCAN+rVV10 single point of a capacitor in VASP, with Bader charges by critic2 (92 atoms): 394 s on 32 vCPUs (AMD EPYC).", "PBEsol, LDA, RPBE single points of a capacitor in VASP (92 atoms): 465 s on 32 vCPUs (AMD EPYC).", "PBEsol single point of a capacitor in VASP (92 atoms): 413 s on 32 vCPUs (Intel Xeon).", "r²SCAN+rVV10 single point of a capacitor with spin in VASP (92 atoms): 1,262 s on 32 vCPUs (AMD EPYC).", "TASK single point of a capacitor in VASP (92 atoms): 427 s on 32 vCPUs (Intel Xeon).", "r²SCAN+rVV10 band edges and Berry phase of a crystal that repeats the film's middle in VASP (16 atoms): 162 s on 32 vCPUs (AMD EPYC)."]}